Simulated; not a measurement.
{"formula": "Li3TlTiS4", "space_group": "P-43m", "property": "point defect", "of": {"defect": "Eu on Li's site"}, "method": {"name": "DD-RSH-CAM supercell at one k-point, with the atoms held where r²SCAN+rVV10 left them after a search in PBEsol, and corrected for its size", "program": "VASP 6.6.1, with our DFT code for the band gap and the permittivities, and pydefect 0.10.1 for the correction", "known_error": "Levels of a 4f shell weren't checked against measurement, but in r²SCAN Eu's lay 1.1 and 2.9 eV nearer the valence band, in two crystals, than an empirical model of spectra puts them."}, "notes": ["Charges from +2 to −2 were calculated, in a supercell of 54 atoms whose images lie 10.5 Å apart. There, at one mean-value k-point, away from Γ, VASP relaxed 16 defect structures with PBEsol, and then, with r²SCAN+rVV10, the best at each charge that the defect held. A relaxation stops, often at its first step in the second functional, once it is predicted to gain under 4 meV more in the first or 8 meV in the second, and that gain is counted. One that runs out of steps may have up to 50 meV left. The size correction (after Kumagai and Oba) uses a static permittivity of 7.6.", "Where Eu has a partly filled d or f shell, its levels are less sure, since its structures and spins come from semilocal functionals, and a hybrid too can misplace such a shell. Spin–orbit coupling is left out, though it is strong in the f shell of Eu.", "Each charge's spin was set by Hund's rule. Only the nearest neighbours are listed, so longer bonds may be left out.", "The remaining notes are on the crystal's structure and ground state.", "The gap in r²SCAN+rVV10 is typically 20 to 30% too narrow, by our tests."], "caution": "Some of these results are doubtful; see the notes after them.", "structure": {"cell": {"a": 6.075}, "sites": [["Li", "3c", 0, 0.5, 0.5], ["Tl", "1a", 0, 0, 0], ["Ti", "1b", 0.5, 0.5, 0.5], ["S", "4e", 0.2869, 0.2869, 0.2869]], "relaxed_in": "r²SCAN+rVV10", "starting_structure": "a calculated one, made by putting other elements into a structure from the Materials Project or the Crystallography Open Database and relaxing it with the learned potential PET-OMat"}, "values": {"host_band_gap_eV": 4.6, "stable_charges": [2, 1, -1], "further_charges_may_be_stable": true, "transition_levels": [{"charges": "+2/+1", "above_valence_band_eV": 0.75, "below_conduction_band_eV": 3.85}, {"charges": "+1/-1", "above_valence_band_eV": 2.93, "below_conduction_band_eV": 1.67}]}, "ground_state": {"method": "r²SCAN+rVV10", "program": "our DFT code", "energy_above_hull_meV_per_atom": 75, "magnetic_order": "none"}, "notes_on_the_results": {"notes": ["VASP then ran DD-RSH-CAM on four of the defect's structures and on the perfect cell, with the atoms held. Those are the states that were stable in r²SCAN or might become so, with any other spin that lay lowest in PBEsol but that neither of the two could hold, and the hybrid hasn't tested any other charge. The valence-band top is the perfect cell's highest level, moved by r²SCAN's step from its k-point to the true top, and the gap of 4.6 eV is DD-RSH-CAM's by our DFT code. These values leave out spin–orbit coupling, which narrows the ground state's gap by 0.07 eV. DD-RSH-CAM's share of exact exchange falls from 100% at short range to 23% at long range, which is the inverse of the crystal's electronic permittivity, and is half way between at 0.4 Å. Where a band edge is made of d levels whose shell isn't full, DD-RSH-CAM's gap can be far too wide: by 1 to 3 eV in the monoxides from MnO to NiO (Liu et al., 2020, J. Phys.: Condens. Matter 32, 015502). In our tests it is 0.7 eV too wide in TiO₂, whose shell is empty, and in LiCoO₂, whose cobalt has no moment, it is 6.5 eV where HSE06 gives 4.2.", "As the Fermi level rises through the gap, the defect's charge goes from +2 to +1, then −1. (+2/+1) lies 0.75 eV above the valence-band top and 3.85 eV below the conduction-band bottom. (+1/−1) lies 2.93 eV above the valence-band top and 1.67 eV below the conduction-band bottom. It takes more than one electron at once, but there the charge 0 lies 0.04 eV higher, so near that a negative U isn't shown.", "Counting from the valence-band top, the study from r²SCAN+rVV10's energies, in HSE06's gap of 3.6 eV, has (+2/+1) at 0.46 eV; (+1/0) at 2.61 eV; (0/−1) at 3.21 eV. That puts (+2/+1) 3.15 eV, (+1/0) 1.00 eV and (0/−1) 0.39 eV below HSE06's conduction-band bottom.", "At a charge of +2, with six unpaired electrons and 98% of the atoms' spin on one Eu, it has 4 S at 2.79 Å, where Li had 4 S at 2.53 Å and 2 Ti at 3.04 Å (of which 2 Ti are now 3.43 Å away), and lies 0.7 Å off the site. At a charge of +1, with seven unpaired electrons and 99% of the atoms' spin on one Eu, it has 4 S at 2.85 Å and 2 Ti at 3.39 to 3.45 Å, where Li had 4 S at 2.53 Å and 2 Ti at 3.04 Å, and lies 0.8 Å off the site, and one S atom has moved 0.8 Å away from the defect's site. At a charge of −1, with seven unpaired electrons and 78% of the atoms' spin on one Eu, it has 4 S at 2.83 Å and 2 Ti at 3.32 to 3.35 Å, where Li had 4 S at 2.53 Å and 2 Ti at 3.04 Å.", "At a charge of 0, DD-RSH-CAM leaves a force of 1.4 eV/Å, net of any in the perfect cell, on an atom of a localised state that misses being stable by 0.04 eV, so that state might gain up to some tenths of an eV by relaxing.", "In the study in r²SCAN, the last hole at a charge of +2 is bound hardly more deeply, if at all, than one that traps itself in the perfect crystal, which gains 0.55 eV with its self-interaction avoided. So it may belong or pass to the host, and that charge may not be stable."]}, "run_times": {"this_property": ["Our DFT code, r²SCAN DFPT permittivity and Born charges with their ground state (9 atoms, 5×5×5 k-mesh, further k-points of its own for the field's response): 11 s on 16 vCPUs (Intel Xeon).", "Our DFT code, RPA@r²SCAN dielectric matrix at one q-point with its ground state (9 atoms, 4 k-points, 935 empty bands, 150 eV screening cutoff): 14 s on 16 vCPUs (Intel Xeon).", "Our DFT code, DD-RSH-CAM single point (9 atoms, 54 k-points): 32 s on 16 vCPUs (Intel Xeon).", "Our DFT code, DD-RSH-CAM's screened stand-in single point with band energies, 2 runs (9 atoms, 54 k-points, bands at 2 k-points): 46 to 62 s each on 16 vCPUs (Intel Xeon).", "Our DFT code, r²SCAN single point, 2 runs (9 atoms): 7 s (256 k-points) and 8 s (54 k-points) on 4 vCPUs (AMD EPYC).", "Our DFT code, r²SCAN single point with band energies, 3 runs (9 atoms): from 8 s (54 k-points, bands at 19 k-points) to 8 s (5×5×5 k-mesh, bands at 4 k-points) on 4 vCPUs, summing to 24 s.", "Our DFT code, HSE06 single point with band energies, 2 runs (9 atoms, 54 k-points): 23 s (bands at 2 k-points) and 30 s (bands at 1 k-point) on 16 vCPUs (Intel Xeon).", "Our DFT code, r²SCAN DFPT Γ-point phonons, permittivity and Born charges with their ground state (9 atoms, 5×5×5 k-mesh, further k-points of its own for the field's response): 20 s on 16 vCPUs (Intel Xeon).", "pydefect, finite-size charge corrections, 18 runs: 1 to 3 s each on 4 vCPUs (AMD EPYC), summing to 37 s.", "Its runs, timed or not, include those on the perfect crystal, and the semilocal search for the defect's structures."]}}